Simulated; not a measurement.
{"formula": "NiSb2F8", "space_group": "C2/c", "property": "relaxed structure and formation energy", "method": {"name": "r²SCAN+U (U = 2.4 eV on Ni)", "program": "dft", "known_error": "On oxides and halides with a U in our tests, it missed measured formation enthalpies by 0.03 eV per atom and volumes by 1% on average. Its competing phases and elements may have used any of our builds. Put on one zero, their energies agreed within 0.13 meV per atom in nine of ten, but about one magnetic run in fifty ended in another state."}, "notes": ["A learned potential took the relaxation's first steps, and DFT finished it. No distortion of lower symmetry was looked for, except any that an order of spins or orbitals brings, so the crystal may be unstable against one.", "The values with spin–orbit coupling rest on a further run, with no atom moved and the spins started along c. All the others leave it out.", "The hull is built from a list of measured and predicted phases of these elements, in the same method. Most of those were relaxed by a learned potential and then loosely by DFT, which in a few left the potential's cell as it was.", "The energies of the metals with a U, and of O₂, F₂ and Cl₂, each have a shift that is fitted to measured formation enthalpies.", "In our tests on fluorides of Cr and Co, the method favoured the metal's higher valence by about 0.2 eV per metal atom, which bears on the energy above the hull.", "A label such as F1 counts that element's sites, in the structure's order.", "The formation energy is relative to Ni's fitted energy, rhombohedral Sb and F₂'s fitted energy.", "Our list of phases has no other structure of this formula, so none was compared.", "In our tests on five chlorides and bromides, the gap in r²SCAN with a U was up to 1.5 eV too narrow. We have tested no fluoride, whose gap may be several eV too narrow.", "r²SCAN+U can choose the wrong magnetic order, or give one to a crystal that really has none."], "values": {"formation_energy_eV_per_atom": -2.384, "energy_above_hull_meV_per_atom": 62, "band_gap_eV": 4.75, "gap_is_direct": false, "least_direct_gap_eV": 4.81, "density_g_per_cm3": 3.98, "volume_Å3_per_atom": 17.21, "magnetic_order": "antiferromagnetic", "kind_of_order_is_decided_in_this_method": true, "net_moment_μB_per_formula_unit": 0.0, "formation_energy_with_spin_orbit_eV_per_atom": -2.376, "band_gap_with_spin_orbit_eV": 4.74, "dimensions_of_bonding": 3, "is_polar": false, "nearest_neighbours_Å": {"Sb–F": 1.89, "Ni–F": 1.98}, "neighbours": {"Ni": "6 F (2 at 1.98, 2 at 1.99 and 2 at 2.05 Å) [NiF₆ octahedron, angles 86 to 97°]", "Sb": "4 F at 1.89 to 2.15 Å [SbF₄, all to one side, with angles of 80 to 154°]", "F1": "1 Ni at 1.98 Å and 1 Sb at 2.15 Å (Ni–F–Sb 124°)", "F2": "1 Ni at 1.99 Å and 1 Sb at 2.11 Å (Ni–F–Sb 124°)", "F3": "1 Sb at 1.99 Å and 1 Ni at 2.05 Å (Sb–F–Ni 115°)", "F4": "1 Sb at 1.89 Å"}, "shortest_distances_of_other_pairs_Å": {"Ni–Sb": 3.41}, "lowest_mixture_of_other_formulas": [{"formula": "SbF3", "space_group": "Ama2", "share_of_atoms": 0.727, "formation_energy_eV_per_atom": -2.497, "structure_is_from": "the Materials Project"}, {"formula": "NiF2", "space_group": "P4_2/mnm", "share_of_atoms": 0.273, "formation_energy_eV_per_atom": -2.309, "structure_is_from": "the Materials Project"}], "energy_above_that_mixture_meV_per_atom": 62}, "structure": {"cell": {"a": 11.448, "b": 8.098, "c": 9.569, "beta": 121.41}, "sites": [["Ni", "4e", 0, 0.1654, 0.25], ["Sb", "8f", 0.2243, 0.0486, 0.6448], ["F", "8f", 0.0856, 0.145, 0.1165], ["F", "8f", 0.1306, 0.3371, 0.3963], ["F", "8f", 0.1418, 0.0029, 0.9082], ["F", "8f", 0.1519, 0.3688, 0.7866]], "relaxed_in": "r²SCAN+U (U = 2.4 eV on Ni)", "before_relaxation": {"source": "a calculated one from the Alexandria database", "space_group": "C2/c", "cell": {"a": 11.716, "b": 7.986, "c": 9.729, "beta": 121.54}, "sites": [["Ni", "4e", 0, 0.1653, 0.25], ["Sb", "8f", 0.2217, 0.0474, 0.6419], ["F", "8f", 0.0813, 0.1466, 0.1142], ["F", "8f", 0.131, 0.3403, 0.394], ["F", "8f", 0.1423, 0.0083, 0.9063], ["F", "8f", 0.1559, 0.3608, 0.7792]]}}, "notes_on_the_results": {"notes": ["The lowest orders that were compared lie within 1 meV per magnetic atom of each other, so in this method the crystal would order only below about 10 K, if at all, unless other pairs of spins couple more strongly.", "Through its 6 F, Ni shares corners with 6 Sb. Through its 4 F, Sb shares corners with 3 Ni.", "The relaxed crystal is itself among the listed phases, one from Alexandria.", "Occupations of the d shells' natural orbitals, out of 1 for each spin, with U = 2.4 eV on Ni: Ni, majority 1.00 × 5 and minority 1.00 × 3, 0.10 × 2.", "The band gap is indirect, from a point near k = (0.11, 0, 0.22) to the zone-boundary point k = (0.5, 0.5, 0). The least direct gap lies at the zone-boundary point k = (0.5, 0.5, 0). Here k is in the reciprocal axes of the conventional cell."]}, "run_times": {"relaxation_and_ground_state": ["The learned potential PET-OMat, first guess at the structure, which DFT may not use (22 atoms): 9 s on 4 vCPUs (Intel Xeon).", "r²SCAN+U single point, 16 runs (spin-polarised): from 10 s (22 atoms, 36 k-points, light settings) to 39 s (22 atoms, 120 k-points) on 16 vCPUs (AMD EPYC), summing to 4.8 min.", "r²SCAN+U single point (22 atoms, 36 k-points, light settings): 18 s on 4 vCPUs (AMD EPYC).", "r²SCAN+U relaxation (22 atoms, 36 k-points, spin-polarised, 9 steps): 31 s on 16 vCPUs (AMD EPYC).", "r²SCAN+U single point with band energies, 3 runs (22 atoms, spin-polarised): from 21 s (18 k-points, bands at 10 k-points) to 74 s (120 k-points, bands at 49 k-points) on 16 vCPUs (AMD EPYC), summing to 2.6 min.", "r²SCAN+U+SOC single point with band energies (22 atoms, 18 k-points, bands at 10 k-points): 2.6 min on 16 vCPUs (AMD EPYC).", "Together these used 2.9 vCPU-hours."]}}